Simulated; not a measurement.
{"formula": "PbBr2", "space_group": "Pnma", "property": "an insulator's quasiparticle gap, as photoemission measures it", "method": {"name": "a repeat of G₀W₀, starting from the crystal as relaxed in r²SCAN+rVV10", "program": "VASP 6.6.1", "settings": {"start": "r²SCAN"}, "as_run": ["G₀W₀ was repeated only on a coarser k-mesh and with the smaller bases, with no estimate of the repeat's own error. The corrections for finer meshes and for the largest basis are our DFT code's in both results, and are unchecked."], "by_quantity": ["band gap, least direct gap: G₀W₀ from r²SCAN"], "the_first_calculation_in_general": "One step of many-body perturbation theory corrects a starting functional's band edges for screened exchange and correlation. Excitons, phonons and spin–orbit coupling, which usually lower absorption edges, are left out. Started from r²SCAN it averaged 0.1 eV above 24 simple solids' measured gaps, and started from HSE06 0.3, scattering by 0.2. From r²SCAN, shallow filled d levels left gaps too narrow, by 1.4 eV in CuCl and 0.5 in ZnO, probably partly because our basis is incomplete. Our DFT code calculates the quasiparticle levels. Our own scripts extrapolate them in plane waves and k-points, interpolate the corrections onto the crystal's denser bands, and for heavy atoms may estimate spin–orbit coupling from its effect in r²SCAN."}, "notes": ["VASP repeated G₀W₀ from r²SCAN on the ground state's structure, with its own PAW files, on 2 k-points. It also repeated the runs that extrapolate the basis, up to a cutoff of 165 eV in the screening, on a coarse mesh. The corrections for finer meshes and higher cutoffs are our DFT code's."], "caution": "Some of these results are doubtful; see the notes after them.", "values": {"band_gap_by_G₀W₀_from_r²SCAN_in_eV": 4.68, "least_direct_gap_by_G₀W₀_from_r²SCAN_in_eV": 4.82, "excess_of_the_least_direct_gap_over_the_band_gap_by_G₀W₀_from_r²SCAN_in_eV": 0.13}, "structure": {"cell": {"a": 8.004, "b": 4.725, "c": 9.581}, "sites": [["Pb", "4c", 0.2344, 0.25, 0.0895], ["Br", "4c", 0.0172, 0.25, 0.8384], ["Br", "4c", 0.1419, 0.25, 0.4206]], "relaxed_in": "r²SCAN+rVV10", "starting_structure": "a measured one from the Crystallography Open Database"}, "notes_on_the_results": {"notes": ["Band gap by G₀W₀: 4.68 eV with VASP's runs in place of those of our DFT code, against 4.66 from our DFT code alone. The least direct gap is 4.82 eV, against 4.80.", "G₀W₀ was repeated only on a coarser k-mesh and with the smaller bases, with no estimate of the repeat's own error. The corrections for finer meshes and for the largest basis are our DFT code's in both results, and are unchecked."]}, "run_times": {"this_calculation": ["VASP, G₀W₀@r²SCAN quasiparticle energies with their ground state, 2 runs (12 atoms, 2 k-points): 7.8 min (1,024 bands, 105 eV screening cutoff) and 16 min (960 bands, 100 eV screening cutoff) on 16 vCPUs (AMD EPYC).", "VASP, G₀W₀@r²SCAN quasiparticle energies with their ground state (12 atoms, 2 k-points, 1,860 bands, 165 eV screening cutoff): 16 min on 60 vCPUs (Intel Xeon).", "Together these used 22 vCPU-hours."]}}